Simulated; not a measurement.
{"formula": "MnNbF6", "space_group": "Fm-3m", "property": "relaxed structure and formation energy", "method": {"name": "r²SCAN+U (U = 1.7 eV on Mn)", "program": "dft", "known_error": "On oxides and halides with a U in our tests, it missed measured formation enthalpies by 0.03 eV per atom and volumes by 1% on average. Its competing phases and elements may have used any of our builds. Put on one zero, their energies agreed within 0.13 meV per atom in nine of ten, but about one magnetic run in fifty ended in another state."}, "notes": ["A learned potential took the relaxation's first steps, and DFT finished it. No distortion of lower symmetry was looked for, except any that an order of spins or orbitals brings, so the crystal may be unstable against one.", "The hull is built from a list of measured and predicted phases of these elements, in the same method. Most of those were relaxed by a learned potential and then loosely by DFT, which in a few left the potential's cell as it was.", "The energies of the metals with a U, and of O₂, F₂ and Cl₂, each have a shift that is fitted to measured formation enthalpies.", "In our tests on fluorides of Cr and Co, the method favoured the metal's higher valence by about 0.2 eV per metal atom, which bears on the energy above the hull.", "The formation energy is relative to Mn's fitted energy, bcc Nb and F₂'s fitted energy.", "Its gap is called direct or indirect in the zone of the magnetic cell, which is twice as large as the crystal's primitive cell and folds its bands.", "r²SCAN+U can choose the wrong magnetic order, or give one to a crystal that really has none."], "caution": "Some of these results are doubtful; see the notes after them.", "structure": {"cell": {"a": 8.183}, "sites": [["Mn", "4a", 0, 0, 0], ["Nb", "4b", 0.5, 0.5, 0.5], ["F", "24e", 0.2576, 0, 0]], "relaxed_in": "r²SCAN+U (U = 1.7 eV on Mn)", "before_relaxation": {"source": "a calculated one from the Materials Cloud three-dimensional crystals database, as copied in the data set Massive Atomic Diversity", "space_group": "Fm-3m", "cell": {"a": 8.124}, "sites": [["Mn", "4a", 0, 0, 0], ["Nb", "4b", 0.5, 0.5, 0.5], ["F", "24e", 0.2573, 0, 0]]}}, "values": {"formation_energy_eV_per_atom": -3.149, "energy_above_hull_meV_per_atom": 7, "band_gap_eV": 0.68, "gap_is_direct": false, "least_direct_gap_eV": 0.69, "density_g_per_cm3": 3.17, "volume_Å3_per_atom": 17.12, "magnetic_order": "antiferromagnetic", "kind_of_order_is_decided_in_this_method": true, "net_moment_μB_per_formula_unit": 0.0, "dimensions_of_bonding": 3, "is_polar": false, "nearest_neighbours_Å": {"Nb–F": 1.98, "Mn–F": 2.11}, "neighbours": {"Mn": "6 F at 2.11 Å [MnF₆ octahedron]", "Nb": "6 F at 1.98 Å [NbF₆ octahedron]", "F": "1 Nb at 1.98 Å and 1 Mn at 2.11 Å (Nb–F–Mn 180°)"}, "lowest_mixture_of_other_formulas": [{"formula": "NbF5", "space_group": "C2/m", "share_of_atoms": 0.45, "formation_energy_eV_per_atom": -3.356, "structure_is_from": "the Materials Project"}, {"formula": "MnF2", "space_group": "P4_2/mnm", "share_of_atoms": 0.375, "formation_energy_eV_per_atom": -2.953, "structure_is_from": "the Materials Project"}, {"formula": "Nb2F5", "space_group": "Im-3m", "share_of_atoms": 0.175, "formation_energy_eV_per_atom": -3.037, "structure_is_from": "the Materials Project"}], "energy_above_that_mixture_meV_per_atom": 0}, "measured": ["Measured on MnNbF6 (R-3): volume 15.07 Å³/atom (4 K, diffraction)."], "notes_on_the_results": {"notes": ["Through its 6 F, Mn shares corners with 6 Nb. Through its 6 F, Nb shares corners with 6 Mn.", "The crystal lies 7 meV per atom above another structure of this formula, a measured one (COD 1507759) in space group R-3. That structure has a formation energy of −3.157 eV per atom and 14.9 Å³ per atom, and is listed with 8 atoms in its primitive cell. On its own mesh of k-points, that structure's gap is 0.8 eV in r²SCAN+U (a full calculation may find another magnetic order, and a gap that differs by about 1 eV).", "The relaxed crystal is itself among the listed phases, one built by analogy.", "In its magnetic order, a distortion strains the crystal by up to 0.2% and shifts atoms by up to 0.05 Å, which is averaged out in the structure that is given. Before that averaging, Mn has 6 F (4 at 2.08 and 2 at 2.17 Å); Nb has 6 F (2 at 1.93 and 4 at 2.01 Å).", "Occupations of the d shells' natural orbitals, out of 1 for each spin, with U = 1.7 eV on Mn: Mn, majority 1.00 × 3, 0.99 × 2 and minority 0.07, 0.06, 0.03, 0.02 × 2.", "The crystal has moments on Nb, which has no U, and in our tests on such compounds the gap in r²SCAN+U was typically a third of HSE06's."]}, "run_times": {"relaxation_and_ground_state": ["r²SCAN+U single point, 11 runs (spin-polarised): from 6 s (8 atoms, 5×5×5 k-mesh, light settings) to 24 s (8 atoms, 9×9×9 k-mesh) on 4 vCPUs (AMD EPYC), summing to 2.1 min.", "r²SCAN+U search for the lowest filling of the orbitals (8 atoms, 16 k-points, spin-polarised, light settings): 58 s on 4 vCPUs (AMD EPYC).", "r²SCAN+U relaxation (8 atoms, 7×7×7 k-mesh, spin-polarised, 4 steps): 15 s on 16 vCPUs (AMD EPYC).", "r²SCAN+U single point, 10 runs (spin-polarised): from 9 s (8 atoms, 5×5×5 k-mesh, light settings) to 24 s (16 atoms, 150 k-points) on 4 vCPUs (AMD EPYC), summing to 2.6 min.", "r²SCAN+U single point, 3 runs (32 atoms, spin-polarised): from 28 s (64 k-points, light settings) to 44 s (80 k-points) on 16 vCPUs (AMD EPYC), summing to 1.8 min.", "r²SCAN+U relaxation, 3 runs (spin-polarised): from 12 s (16 atoms, 64 k-points, 6 steps) to 77 s (32 atoms, 36 k-points, 12 steps) on 16 vCPUs, summing to 1.9 min.", "r²SCAN+U relaxation (8 atoms, 5×5×5 k-mesh, spin-polarised, 8 steps): 20 s on 4 vCPUs (AMD EPYC).", "r²SCAN+U single point with band energies, 2 runs (16 atoms, 150 k-points, spin-polarised): 9 s (bands at 21 k-points) and 12 s (bands at 68 k-points) on 16 vCPUs (AMD EPYC).", "Together these used 92 vCPU-minutes."]}}